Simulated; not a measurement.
{"formula": "Sr5(PO4)3Br", "space_group": "P6_3/m", "property": "dielectric response", "method": {"name": "r²SCAN perturbation theory, at 0 K", "program": "dft", "known_error": "In our tests against measurements, in r²SCAN, electronic permittivities of main-group and closed-shell compounds were typically 4% too high (65 crystals), and static ones under 20 were 4% off (85, mostly measured at room temperature)."}, "notes": ["The indices and the reflectance, at normal incidence, hold well below the gap and above the vibrations, and the polarisability is by Clausius and Mossotti's relation. A single permittivity is a mean over directions, and the single index and the reflectance follow from the mean electronic permittivity. The principal indices are listed lowest first, and the birefringence is their spread.", "Tensors have x along a and y in the plane of a and b, and a Born tensor is that of the atom at its site's listed position, with a row for each direction of the field. An element's sites are numbered in the structure's order.", "The listed frequencies are harmonic, at Γ and transverse, with each degenerate set given once. Stability away from Γ wasn't calculated.", "The remaining notes are on the crystal's structure and ground state.", "The gap in r²SCAN is typically 20 to 30% too narrow, by our tests."], "values": {"static_permittivity": 9.82, "electronic_permittivity": 2.88, "ionic_permittivity": 6.94, "refractive_index": 1.7, "principal_refractive_indices": [1.695, 1.695, 1.705], "birefringence": 0.009, "reflectance_below_the_gap": 0.067, "electronic_polarisability_Å3_per_formula_unit": 28.7, "static_permittivity_tensor": [[10.8, 0, 0], [0, 10.8, 0], [0, 0, 7.77]], "electronic_permittivity_tensor": [[2.87, 0, 0], [0, 2.87, 0], [0, 0, 2.91]], "born_charges_e": [{"site": "Sr1", "mean": 2.5, "tensor": [[2.49, -0.05, 0], [0.05, 2.49, 0], [0, 0, 2.51]]}, {"site": "Sr2", "mean": 2.54, "tensor": [[2.52, -0.1, 0], [-0.14, 2.45, 0], [0, 0, 2.65]]}, {"site": "P", "mean": 3.34, "tensor": [[3.43, -0.06, 0], [-0.18, 3.35, 0], [0, 0, 3.22]]}, {"site": "O1", "mean": -1.8, "tensor": [[-2.55, -0.41, 0], [-0.42, -1.47, 0], [0, 0, -1.39]]}, {"site": "O2", "mean": -1.82, "tensor": [[-2.39, 0.33, 0], [0.35, -1.76, 0], [0, 0, -1.32]]}, {"site": "O3", "mean": -1.77, "tensor": [[-1.57, 0.16, 0.34], [0.2, -1.55, -0.35], [0.33, -0.3, -2.19]]}, {"site": "Br", "mean": -1.13, "tensor": [[-0.98, 0.03, 0], [-0.03, -0.98, 0], [0, 0, -1.42]]}], "infrared_active_frequencies_cm-1": [69, 69, 109, 116, 138, 151, 163, 181, 209, 221, 253, 440, 450, 550, 553, 584, 939, 1008, 1023, 1054], "permittivity_that_each_adds": [0.01, 0.4, 2.44, 0.09, 0.49, 0.18, 1.34, 0.18, 0.65, 0.16, 0.34, 0.0, 0.01, 0.07, 0.05, 0.08, 0.02, 0.24, 0.13, 0.03], "other_optical_frequencies_cm-1": [72, 75, 81, 90, 90, 92, 97, 97, 103, 110, 113, 125, 129, 131, 141, 145, 150, 153, 155, 162, 177, 178, 182, 187, 195, 205, 209, 212, 214, 225, 229, 232, 240, 242, 243, 410, 412, 418, 427, 430, 453, 549, 556, 560, 566, 573, 584, 593, 594, 595, 939, 940, 941, 1003, 1013, 1018, 1032, 1032, 1033, 1042, 1052, 1095], "highest_polar_longitudinal_frequency_cm-1": 1095}, "structure": {"cell": {"a": 9.993, "c": 7.205}, "sites": [["Sr", "4f", "1/3", "2/3", 0.0019], ["Sr", "6h", 0.0066, 0.2633, 0.25], ["P", "6h", 0.4098, 0.3724, 0.25], ["O", "6h", 0.1394, 0.6564, 0.25], ["O", "6h", 0.5354, 0.1244, 0.25], ["O", "12i", 0.0909, 0.3595, 0.5762], ["Br", "2b", 0, 0, 0]], "relaxed_in": "r²SCAN", "starting_structure": "a measured one from the Crystallography Open Database"}, "ground_state": {"method": "r²SCAN", "program": "dft", "energy_above_hull_meV_per_atom": 0, "magnetic_order": "none"}, "notes_on_the_results": {"notes": ["Of the 6.94 that the ions add to the mean permittivity, 2.44 comes from the vibration at 109 cm⁻¹ (kinetic energy 62% Sr and 27% O), 1.34 from that at 163 cm⁻¹ (61% Sr and 28% O) and 0.65 from that at 209 cm⁻¹ (54% O, 33% Sr and 13% P). The lowest vibration that adds 0.1 or more is at 69 cm⁻¹ (49% Sr, 26% Br and 22% O), and adds 0.40. The polar vibrations' mean frequency, weighted by what each adds and taken over inverse squares, is 130 cm⁻¹.", "The lowest optical vibration's kinetic energy is 75% Br and 17% O, and the highest one's 55% O and 45% P.", "The structure's symmetry forbids piezoelectricity."]}, "run_times": {"this_property": ["r²SCAN DFPT Γ-point phonons, permittivity and Born charges with their ground state (42 atoms, 36 k-points, further k-points of its own for the field's response): 3.0 min on 16 vCPUs (AMD EPYC)."]}}